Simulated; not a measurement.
{"formula": "CoTeSe2", "space_group": "C2/m", "property": "electric field gradients and quadrupole couplings", "method": {"name": "r²SCAN", "program": "dft", "known_error": "In our tests on 74 crystals, 83 quadrupole couplings of various elements lay typically 10% from the measured ones, and within 25% four times in five, though small ones can be far off."}, "notes": ["The gradients are for atoms at rest. Vzz is the tensor's principal value of largest size. A coupling is the size of eQVzz/h, for the isotope's tabulated quadrupole moment Q (Stone, IAEA, INDC(NDS)-0833, 2021).", "Spin–orbit coupling is left out, which can move the gradients at and beside Te. In our tests it moved some heavy elements' by next to nothing, and Bi's in Bi₂Se₃ by over half."], "caution": "Some of these results are doubtful; see the notes after them.", "structure": {"cell": {"a": 6.164, "b": 3.584, "c": 8.247, "beta": 105.13}, "sites": [["Co", "2a", 0, 0, 0], ["Te", "2d", 0, 0.5, 0.5], ["Se", "4i", 0.3863, 0, 0.1505]], "relaxed_in": "r²SCAN", "starting_structure": "a calculated one from the Alexandria database"}, "values": {"sites": {"Co": {"Vzz_1e21_V_per_m2": 3.22, "asymmetry": 0.1, "Vzz_axis": "at 60° to its shortest bond (to Se)", "isotope": "59Co", "quadrupole_coupling_size_MHz": 32.7, "highest_NQR_line_MHz": 7.0}, "Te": {"Vzz_1e21_V_per_m2": 59.6, "asymmetry": 0.06}, "Se": {"Vzz_1e21_V_per_m2": 12.8, "asymmetry": 0.03}}}, "ground_state": {"method": "r²SCAN", "program": "dft", "energy_above_hull_meV_per_atom": 100, "magnetic_order": "none"}, "notes_on_the_results": {"notes": ["By Löwdin's projections, Co's d orbitals hold 7.83 electrons, and dxy + dx²−y² − (dxz + dyz)/2 − dz² is +0.05, with z along the axis of Vzz. These counts move charge from anions to cations, so they compare only between sites with like neighbours, and to about 0.03 electron. A positive imbalance makes Vzz more positive, but uneven p orbitals, which aren't counted, often outweigh it.", "At Te and Se, a coarser mesh of k-points may change the gradient by up to a quarter, or by 0.04 × 10²¹ V/m² where it is small."]}, "run_times": {"this_property": ["r²SCAN single point with electric field gradients, 2 runs (4 atoms): 11 s (4,761 k-points) and 71 s (11,532 k-points) on 16 vCPUs.", "r²SCAN single point (4 atoms, 2,527 k-points): 24 s on 16 vCPUs (Intel Xeon).", "Together these used 28 vCPU-minutes."]}}